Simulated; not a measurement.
{"formula": "Ba5Pt2O9(O2)", "space_group": "C2/c", "property": "relaxed structure and formation energy", "method": {"name": "r²SCAN", "program": "our DFT code", "known_error": "On oxides and halides in our tests, it missed measured formation enthalpies by 0.07 eV per atom and volumes by 1% on average. Its competing phases and elements may have used any of our builds. Put on one zero, their energies agreed within 0.13 meV per atom in nine of ten, but about one magnetic run in fifty ended in another state."}, "notes": ["A learned potential took the relaxation's first steps, and DFT finished it. No distortion of lower symmetry was looked for, except any that an order of spins or orbitals brings, so the crystal may be unstable against one.", "The values with spin–orbit coupling rest on a further run, with no atom moved and the spins started along c. All the others leave it out. In our tests on six compounds, our DFT code and VASP differed by 0.01 eV per atom on average in the coupling's effect on the formation energy.", "The hull is built from a list of measured and predicted phases of these elements, in the same method. Most of those were relaxed by a learned potential and then loosely by DFT, which in a few left the potential's cell as it was.", "In our tests the cohesive energies of 22 transition metals missed by 0.4 eV per atom on average, and a compound carries its elements' errors in proportion.", "A label such as Ba1 counts that element's sites, in the structure's order.", "The formation energy is relative to bcc Ba, fcc Pt and O₂ molecules.", "Our list of phases has no other structure of this formula, so none was compared.", "Its gap is called direct or indirect in the zone of the magnetic cell, which is twice as large as the crystal's primitive cell and folds its bands.", "r²SCAN can choose the wrong magnetic order, or give one to a crystal that really has none."], "caution": "Some of these results are doubtful; see the notes after them.", "structure": {"cell": {"a": 5.983, "b": 10.27, "c": 18.294, "beta": 90.39}, "sites": [["Ba", "4e", 0, 0.1676, 0.25], ["Ba", "8f", 0.0026, 0.5019, 0.1367], ["Ba", "8f", 0.0022, 0.1668, 0.4845], ["Pt", "8f", 0.0051, 0.1652, 0.6743], ["O", "4e", 0, 0.6867, 0.25], ["O", "8f", 0.0033, 0.0059, 0.6193], ["O", "8f", 0.1068, 0.4645, 0.4994], ["O", "8f", 0.223, 0.0942, 0.7527], ["O", "8f", 0.2241, 0.2431, 0.891], ["O", "8f", 0.2401, 0.2472, 0.6198]], "relaxed_in": "r²SCAN", "before_relaxation": {"source": "a guess, made by putting other elements into another crystal's structure, and relaxing or resizing it with learned potentials", "space_group": "C2/c", "cell": {"a": 5.985, "b": 10.309, "c": 18.189, "beta": 91.04}, "sites": [["Ba", "4e", 0, 0.1648, 0.25], ["Ba", "8f", 0.0007, 0.4996, 0.1375], ["Ba", "8f", 0.0058, 0.1653, 0.4853], ["Pt", "8f", 0.0046, 0.1679, 0.6748], ["O", "4e", 0, 0.6829, 0.25], ["O", "8f", 0.0085, 0.0098, 0.617], ["O", "8f", 0.1049, 0.4651, 0.4997], ["O", "8f", 0.2222, 0.0946, 0.7525], ["O", "8f", 0.2246, 0.2454, 0.8895], ["O", "8f", 0.2439, 0.2459, 0.619]]}}, "values": {"formation_energy_eV_per_atom": -1.984, "energy_above_hull_meV_per_atom": 3, "cohesive_energy_eV_per_atom": 4.92, "band_gap_eV": 0.08, "gap_is_direct": false, "least_direct_gap_eV": 0.13, "density_g_per_cm3": 7.4, "volume_Å3_per_atom": 15.61, "magnetic_order": "antiferromagnetic", "kind_of_order_is_decided_in_this_method": false, "net_moment_μB_per_formula_unit": 0.0, "formation_energy_with_spin_orbit_eV_per_atom": -2.004, "band_gap_with_spin_orbit_eV": 0.07, "dimensions_of_bonding": 3, "is_polar": false, "nearest_neighbours_Å": {"O–O": 1.47, "Pt–O": 1.92, "Ba–O": 2.55}, "neighbours": {"Ba1": "12 O at 2.96 to 3.21 Å [BaO₁₂ anticuboctahedron]", "Ba2": "11 O at 2.60 to 3.05 Å", "Ba3": "9 O at 2.55 to 3.16 Å", "Pt": "6 O at 1.92 to 2.06 Å [PtO₆ octahedron, angles 79 to 96°]", "O1 and O4": "2 Pt at 2.05 to 2.06 Å (85° apart) and 4 Ba at 2.78 to 3.00 Å", "O2 and O6": "1 Pt at 1.92 Å and 5 Ba (1 at 2.60 to 2.61 and 4 at 2.96 to 3.02 Å)", "O3": "1 O at 1.47 Å and 5 Ba (3 at 2.60 to 2.71 and 2 at 3.13 to 3.16 Å)", "O5": "1 Pt at 1.98 Å and 5 Ba at 2.55 to 3.21 Å"}, "shortest_distances_of_other_pairs_Å": {"Pt–Pt": 2.77, "Ba–Ba": 3.47, "Ba–Pt": 3.47}, "lowest_mixture_of_other_formulas": [{"formula": "BaPtO3", "space_group": "P6_3cm", "share_of_atoms": 0.37, "formation_energy_eV_per_atom": -1.738, "structure_is_by_analogy": true}, {"formula": "BaO2", "space_group": "I4/mmm", "share_of_atoms": 0.333, "formation_energy_eV_per_atom": -2.087, "structure_is_from": "the Materials Project"}, {"formula": "Ba5Pt2O9", "space_group": "P321", "share_of_atoms": 0.296, "formation_energy_eV_per_atom": -2.183, "structure_is_from": "the Materials Project"}], "energy_above_that_mixture_meV_per_atom": 3}, "notes_on_the_results": {"notes": ["Through its 12 O, Ba1 shares faces with 8 Ba and 6 Pt, and corners with 12 Ba. Through its 11 O, Ba2 shares faces with 10 Ba and 3 Pt, an edge with 1 Ba, and corners with 6 Ba and 3 Pt. Through its 9 O, Ba3 shares faces with 9 Ba and 1 Pt, an edge with 1 Ba, and corners with 5 Ba and 3 Pt. Through its 6 O, Pt shares faces with 7 Ba and 1 Pt, and corners with 6 Ba.", "The relaxed crystal is itself among the listed phases, one built by analogy with a form of Ba₅Nb₂O₁₁.", "The magnetic order is undecided, since the lowest states are too close to rank with confidence.", "Spin–orbit coupling changes the gap by at most a third, and on average narrows the direct gaps by under a third of the least one, so the bands are taken not to be inverted by it. Its band edges weren't searched for again with spin–orbit coupling, so its gap with that may be too wide.", "In r²SCAN, a gap as narrow as this crystal's is often half the real one, or less.", "The moments vanish in a run with spin–orbit coupling, so the magnetic order that is given may exist only without it."]}, "run_times": {"relaxation_and_ground_state": ["The learned potential PET-MAD, first guess at the structure, which DFT may not use (36 atoms): 14 s on 4 vCPUs (Intel Xeon).", "Our DFT code, r²SCAN single point, 20 runs: from 9 s (36 atoms, 30 k-points, light settings) to 2.6 min (72 atoms, 96 k-points, spin-polarised) on 16 vCPUs (AMD EPYC), summing to 16 min.", "Our DFT code, r²SCAN relaxation, 4 runs (spin-polarised): from 86 s (36 atoms, 64 k-points, 10 steps) to 2.4 min (72 atoms, 32 k-points, 7 steps) on 16 vCPUs (AMD EPYC), summing to 7.2 min.", "Our DFT code, r²SCAN single point with band energies, 3 runs (72 atoms, spin-polarised): from 62 s (24 k-points, bands at 13 k-points) to 3.8 min (96 k-points, bands at 66 k-points) on 16 vCPUs (AMD EPYC), summing to 7.3 min.", "Our DFT code, r²SCAN+SOC single point with band energies, 2 runs (72 atoms, 24 k-points, bands at 13 k-points): 6.2 to 6.9 min each on 16 vCPUs (AMD EPYC).", "Together these used 12 vCPU-hours."]}}